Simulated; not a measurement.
{"formula": "Sr2Si2Se5", "space_group": "P2_1/c", "property": "point defect", "of": {"defect": "S on Se's site", "site": ["Se", "4e", 0.0937, 0.0845, 0.9386]}, "method": {"name": "HSE06 supercell at one k-point, with the atoms held where r²SCAN+rVV10 left them after a search in PBEsol, and corrected for its size", "program": "VASP 6.6.1, with our DFT code for the band gap and the permittivities, and pydefect 0.10.1 for the correction"}, "notes": ["An electron that might trap itself beside it wasn't sought. Only the nearest neighbours are listed, so longer bonds may be left out.", "The remaining notes are on the crystal's structure and ground state.", "The gap in r²SCAN+rVV10 is typically 20 to 30% too narrow, by our tests."], "caution": "Some of these results are doubtful; see the notes after them.", "structure": {"cell": {"a": 8.367, "b": 12.18, "c": 12.033, "beta": 130.97}, "sites": [["Sr", "4e", 0.0165, 0.1614, 0.4681], ["Sr", "4e", 0.4546, 0.6987, 0.521], ["Si", "4e", 0.161, 0.0507, 0.1583], ["Si", "4e", 0.49, 0.0174, 0.6911], ["Se", "4e", 0.0735, 0.2001, 0.2193], ["Se", "4e", 0.0937, 0.0845, 0.9386], ["Se", "4e", 0.2602, 0.5557, 0.9646], ["Se", "4e", 0.3311, 0.5086, 0.2872], ["Se", "4e", 0.4732, 0.7055, 0.7935]], "relaxed_in": "r²SCAN+rVV10", "starting_structure": "a guess, made by putting other elements into another crystal's structure, and relaxing or resizing it with learned potentials"}, "values": {"host_band_gap_eV": 2.85, "stable_charges": [0], "further_charges_may_be_stable": true, "transition_levels": []}, "ground_state": {"method": "r²SCAN+rVV10", "program": "our DFT code", "energy_above_hull_meV_per_atom": 0, "magnetic_order": "none"}, "notes_on_the_results": {"notes": ["Charges from +2 to −2 were calculated, in a supercell of 72 atoms whose images lie 12.0 Å apart. There, at one mean-value k-point, away from Γ, VASP relaxed 18 defect structures with PBEsol, and then, with r²SCAN+rVV10, the best at each charge that the defect held. A relaxation stops, often at its first step in the second functional, once it is predicted to gain under 4 meV more in the first or 8 meV in the second, and that gain is counted. One that runs out of steps may have up to 50 meV left. The size correction (after Kumagai and Oba) uses a static permittivity of 10.3 to 12.6 by axis. Of three sites it is on the one that is lowest at a charge of 0, by 0.03 and 0.10 eV in PBEsol. Its other charges were started only there, and on another site its levels may differ. Of the five sites that Se has, only three were calculated.", "VASP then ran HSE06 on four of the defect's structures and on the perfect cell, with the atoms held. Those are the states that were stable in r²SCAN or might become so, and the hybrid hasn't tested any other charge. The valence-band top is the perfect cell's highest level, moved by r²SCAN's step from its k-point to the true top, and the gap of 2.8 eV is HSE06's by our DFT code.", "The study in r²SCAN has these doubts. At a charge of −2, but for the move of the conduction-band bottom to HSE06's, electrons are bound hardly more deeply than in the perfect crystal, if at all, and may lie on the host. So that charge isn't counted. A hole traps itself beside it by 0.21 eV, and in the perfect crystal by 0.20 eV, so the defect hardly binds it, and the energy and levels at a charge of +1 aren't counted. Whether a charge more negative than 0 is stable isn't known, since that turns on an energy that this method can't give. The hybrid ran only on its structures, so a level beside a charge of +1 and −2 isn't settled here either.", "The defect is neutral at every Fermi level, with no level found in the gap. No positive state was found to be stable in the gap (though the crossing (+1/0) lies only 0.01 eV inside the valence band). No negative state was found to be stable in the gap (though −2 misses by under 0.01 eV).", "Counting from the valence-band top, the study from r²SCAN+rVV10's energies, in the same gap, has (+1/0) at 0.21 eV; (0/−2) at 2.77 eV. That study's energy at a charge of +1 isn't plain r²SCAN's, whose self-interaction tends to spread a carrier. The trapped hole's energy is taken from its orbital, as calculated in the same structure without that carrier. Not all of that study's levels are settled.", "At a charge of 0, it has 2 Si at 2.18 to 2.21 Å, where Se had 2 Si at 2.31 to 2.35 Å.", "HSE06 often makes so wide a gap too narrow, by a few tenths of an eV or, in the widest, by over 2 eV, so levels may lie further from one edge or both than is given, and one just inside the true gap may be missed."], "on_the_method": {"known_error": "This sort of defect wasn't checked systematically, but donors' levels deeper than 0.1 eV were 0.3 eV from measured ones on average, and anion vacancies' 0.5 eV."}}, "run_times": {"this_property": ["Our DFT code, r²SCAN single point (36 atoms, 12 k-points): 27 s on 4 vCPUs (AMD EPYC).", "Our DFT code, r²SCAN single point (36 atoms, 54 k-points): 24 s on 16 vCPUs (AMD EPYC).", "Our DFT code, r²SCAN single point with band energies, 4 runs (36 atoms): from 17 s (12 k-points, bands at 15 k-points) to 50 s (12 k-points, bands at 55 k-points) on 16 vCPUs, summing to 2.3 min.", "Our DFT code, HSE06 single point with band energies (36 atoms, 8 k-points, bands at 6 k-points): 12 min on 32 vCPUs (Intel Xeon).", "Our DFT code, r²SCAN DFPT Γ-point phonons, permittivity and Born charges with their ground state (36 atoms, 24 k-points, further k-points of its own for the field's response): 7.5 min on 16 vCPUs (Intel Xeon).", "pydefect, finite-size charge corrections, 30 runs: 2 to 4 s each on 4 vCPUs, summing to 72 s.", "Its runs, timed or not, include those on the perfect crystal, and the semilocal search for the defect's structures."]}}